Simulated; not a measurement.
{"formula": "Ti6ZnBi2", "space_group": "P-62m", "property": "magnetic ordering temperature, exchange couplings and magnons", "method": {"name": "r²SCAN linear response, with a classical Monte Carlo", "program": "The DFT code and UppASD 6.0.2"}, "notes": ["The spins are turned slightly, with all the electrons free to relax, and the energy is mapped on E = −Σ J e·e over pairs of unit vectors, so a positive J favours parallel spins.", "The response is on a k-mesh of 256 points, with 192 empty bands and a smearing of 0.1 eV.", "The model leaves out anisotropy, which can hold a collinear order against a small gain.", "The Curie–Weiss temperature is much rougher than an ordering temperature, and can have the wrong sign where couplings compete.", "A coupling's neighbours are the number of such pairs that an atom of its first site has, on average.", "An element's sites are numbered as they come in the structure.", "The values leave out spin–orbit coupling."], "caution": "Some of these results are doubtful; see the notes after them.", "values": {"neel_temperature_K": null, "mean_field_temperature_K": null, "curie_weiss_temperature_K": -4.6, "model_keeps_the_order": false, "magnon_bandwidth_meV": null, "mean_spins_with_what_they_induce_μB": {"Ti1": 0.32}, "chief_couplings": [{"pair": "Ti1–Ti1", "distance_Å": 3.73, "neighbours": 2, "spins": "parallel", "J_meV": -0.44}, {"pair": "Ti1–Ti1", "distance_Å": 3.9, "neighbours": 2, "spins": "opposed", "J_meV": -1.28}, {"pair": "Ti1–Ti1", "distance_Å": 4.83, "neighbours": 1, "spins": "parallel", "J_meV": 1.68}, {"pair": "Ti1–Ti1", "distance_Å": 6.1, "neighbours": 2, "spins": "parallel", "J_meV": 0.53}, {"pair": "Ti1–Ti1", "distance_Å": 7.25, "neighbours": 2, "spins": "parallel", "J_meV": -0.39}, {"pair": "Ti1–Ti1", "distance_Å": 7.25, "neighbours": 2, "spins": "opposed", "J_meV": -0.13}, {"pair": "Ti1–Ti1", "distance_Å": 7.25, "neighbours": 2, "spins": "opposed", "J_meV": 0.06}, {"pair": "Ti1–Ti1", "distance_Å": 8.15, "neighbours": 8, "spins": "half opposed", "J_meV": -0.15}, {"pair": "Ti1–Ti1", "distance_Å": 8.15, "neighbours": 4, "spins": "opposed", "J_meV": 0.09}, {"pair": "Ti1–Ti1", "distance_Å": 8.88, "neighbours": 2, "spins": "parallel", "J_meV": 0.48}]}, "structure": {"cell": {"a": 7.249, "c": 3.726}, "sites": [["Ti", "3f", 0.3849, 0, 0], ["Ti", "3g", 0.7672, 0, 0.5], ["Zn", "1a", 0, 0, 0], ["Bi", "2d", "1/3", "2/3", 0.5]], "relaxed_in": "r²SCAN", "starting_structure": "a calculated one from the Open Quantum Materials Database"}, "ground_state": {"method": "r²SCAN", "program": "dft", "energy_above_hull_meV_per_atom": 36, "magnetic_order": "antiferromagnetic", "kind_of_order_is_decided_in_this_method": false}, "notes_on_the_results": {"notes": ["In this calculation it is a metal. The moment on Ti1 (0.25 μB) counts as induced, and not as a spin.", "All of one atom's couplings add up to: Ti1 +5.57 meV. In such a sum each counts as positive where it favours this order. The model fades them out between 7 and 14 Å, and each sum is of the faded ones, though the chief couplings are given whole. Couplings that aren't listed change these sums markedly. Pairs that the crystal's symmetry relates have different couplings in this order, which no Heisenberg model on a rigid lattice would give. The couplings are therefore averaged, and then add up to: Ti1 +6.61 meV. In the model, parallel spins lie 3.9 meV per spin above this order, with the structure held.", "Cooled in UppASD, the model ends in another collinear order, 0.11 meV per spin below this order. That gain is 3.3% of the cooled state's energy. In that state the Ti1–Ti1 pairs at 6.10 Å that are parallel in this order have a mean cosine of −1.00, and the Ti1–Ti1 pairs at 8.15 Å that are opposed in this order have a mean cosine of +1.00. That is for the averaged couplings. With those that were calculated, a small turn lowers this order's energy.", "In a classical Monte Carlo (UppASD) the cooled state orders at 20 K, against 26 K in mean field. Since that state isn't the collinear order that was calculated, neither of its temperatures is given as a value. Couplings from small turns may not hold so far from the calculated order, so they suggest only that turning some spins would lower it. Moments this small change their size as they turn, which the model leaves out, so the temperatures may be wrong by a factor of two or more.", "The remaining notes are on the crystal's structure and ground state.", "The magnetic order is undecided, since the lowest states are too close to rank with confidence. DFT often gives a metal weak moments that the real one lacks, so this one's may not be real."]}, "run_times": {"this_property": ["r²SCAN single point (18 atoms, 48 k-points, spin-polarised, light settings): 22 s on 4 vCPUs (AMD EPYC).", "r²SCAN single point with exchange couplings (18 atoms, 256 k-points, spin-polarised): 1.7 h on 16 vCPUs (AMD EPYC).", "UppASD, classical Heisenberg Monte Carlo temperature scan with the model's ground state (4 spins and 268 couplings per cell, supercells of some thousands of spins): 33 s on 16 vCPUs (AMD EPYC).", "Together these used 28 vCPU-hours."]}}